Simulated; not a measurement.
{"formula": "Rb3PrBi2Se6", "space_group": "C2/m", "property": "effective masses", "method": {"name": "r²SCAN+rVV10 without spin–orbit coupling or phonons, as the bare bands' conductivity masses, averaged over each edge's carriers at 300 K", "program": "Our DFT code and BoltzTraP2 26.3.1", "known_error": "Without spin–orbit coupling, masses in compounds of Tl, Pb, Bi, Po or At can be far off, and in our tests on two lead chalcogenides were about four times the measured ones or more."}, "notes": ["A carrier's mass is the harmonic mean over directions.", "The distance to the next band is the least at one k-point, among the states within 0.1 eV of the edge.", "Spin–orbit coupling on its heavy atoms can change the masses markedly.", "Real 4f levels, which are left out, can lie within the gap, and then take the place of a band edge.", "Coordinates of k are in the reciprocal axes of the conventional cell.", "The remaining notes are on the crystal's structure and ground state.", "Pr is calculated as trivalent, with its 4f electrons held in the core, so their moment and levels are left out. Its PAW file is pslibrary's, regenerated with an added f projector that was set by agreement with VASP.", "Without spin–orbit coupling, the gap in r²SCAN+rVV10 of a compound of Pb, Bi or Po can be far wider than the real one, as it is in PbTe and Bi₂Te₃.", "With spin–orbit coupling a gap in r²SCAN+rVV10 is usually too narrow, so it needn't be nearer the real one than the gap without.", "The ground state's values with spin–orbit coupling are our DFT code's without it, plus the changes that VASP finds in r²SCAN, since our DFT code can't add it with our PAW files that hold 4f electrons in the core."], "caution": "The crystal's structure or ground state is in some doubt; see the notes after the results.", "structure": {"cell": {"a": 7.482, "b": 12.961, "c": 8.308, "beta": 107.48}, "sites": [["Rb", "2a", 0, 0, 0], ["Rb", "4g", 0, 0.3334, 0], ["Pr", "2d", 0, 0.5, 0.5], ["Bi", "4h", 0, 0.1667, 0.5], ["Se", "4i", 0.2315, 0, 0.7049], ["Se", "8j", 0.2368, 0.3316, 0.7051]], "relaxed_in": "r²SCAN+rVV10", "starting_structure": "a calculated one from the Alexandria database"}, "values": {"electron_mass_mₑ": 0.63, "electron_masses_by_direction_mₑ": {"at 2° from a": 0.42, "along b": 0.46, "at 2° from the normal to the ab plane": 3.9}, "electron_density_of_states_mass_mₑ": 0.85, "effective_density_of_conduction_states_at_300_K_per_cm3": 2e+19, "conduction_bottom_at": "zone-boundary point k = (0, 0, 0.5)", "distance_to_the_next_conduction_band_eV": 0.75, "hole_mass_mₑ": 1.1, "hole_masses_by_direction_mₑ": {"along a": 0.75, "along b": 0.8, "normal to the ab plane": 21}, "hole_density_of_states_mass_mₑ": 4.7, "effective_density_of_valence_states_at_300_K_per_cm3": 2.5e+20, "valence_top_at": "zone-boundary point k = (0, 1, 0.5)", "distance_to_the_next_valence_band_eV": 0.09}, "ground_state": {"method": "r²SCAN+rVV10", "program": "our DFT code", "energy_above_hull_meV_per_atom": 1, "magnetic_order_without_4f_moments": "none"}, "notes_on_the_results": {"notes": ["The remaining notes are on the crystal's structure and ground state.", "The ground state's band edges weren't searched for again with spin–orbit coupling, so its gap with that may be too wide."]}, "run_times": {"this_property": ["Our DFT code, r²SCAN+rVV10 single point with band energies, 6 runs (12 atoms, 3×3×3 k-mesh): from 14 s (bands at 55 k-points) to 75 s (bands at 320 k-points) on 16 vCPUs (Intel Xeon), summing to 3.0 min.", "BoltzTraP2, band interpolation and Boltzmann transport (12 atoms, 5 bands, 717 irreducible k-points): 29 s on 4 vCPUs (Intel Xeon).", "Together these used 50 vCPU-minutes."]}}